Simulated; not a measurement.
{"formula": "SrZnOS", "space_group": "Cmc2_1", "property": "spin–orbit splittings at the band edges", "method": {"name": "r²SCAN with spin–orbit coupling", "program": "dft", "known_error": "In our tests on 11 semiconductors with no atom heavier than tellurium, r²SCAN's split-off energies were typically 5% under the measured ones (in Carrier and Wei, arXiv:cond-mat/0403409), while its gaps are usually too narrow, and its spin splittings have had only one test against measurement (Sakano et al., arXiv:1205.3005)."}, "notes": ["The bands, and so the gap, were made self-consistent with spin–orbit coupling, with no atom moved.", "The remaining notes are on the crystal's structure and ground state.", "The gap in r²SCAN is typically 20 to 30% too narrow, by our tests."], "values": {"r²SCAN_gap_without_the_coupling_eV": 3.09, "r²SCAN_gap_with_the_coupling_eV": 3.08, "valence_top_at": "Γ", "conduction_bottom_at": "Γ", "valence_spin_splitting_meV": 0, "valence_spin_splitting_coefficient_α_eV_Å": "under 0.05", "conduction_spin_splitting_meV": 0, "conduction_spin_splitting_coefficient_α_eV_Å": "under 0.05"}, "structure": {"cell": {"a": 3.917, "b": 13.339, "c": 5.969}, "sites": [["Sr", "4a", 0, 0.1511, 0], ["Zn", "4a", 0, 0.4325, 0.076], ["O", "4a", 0, 0.4454, 0.4052], ["S", "4a", 0, 0.1664, 0.4978]], "relaxed_in": "r²SCAN", "starting_structure": "a calculated one from the Open Quantum Materials Database"}, "ground_state": {"method": "r²SCAN", "program": "dft", "energy_above_hull_meV_per_atom": 9, "magnetic_order": "none"}, "notes_on_the_results": {"notes": ["Without the coupling, the valence edge at Γ has three levels within 108 meV. With it, the second pair of levels there lies 28 meV lower than the first, and the third 123 meV lower. The closest fit to one threefold level has a split-off energy of 45 meV. That doesn't count as a value, since unrelated levels can fit so small an energy by chance.", "Without the coupling, the conduction edge isn't a threefold level that lies clear of the other bands, so it gets no split-off energy.", "Spins at the valence edge: the band's two branches lie within 1 meV of each other. Near Γ they have no splitting that is linear in k, or one with a coefficient under 0.05 eV Å. The fit gives about 0.009, which is too small to be resolved here.", "Spins at the conduction edge: the band's two branches lie within 1 meV of each other. Near Γ they have no splitting that is linear in k, or one with a coefficient under 0.05 eV Å. The fit gives about 0.016, which is too small to be resolved here.", "The remaining notes are on the crystal's structure and ground state.", "The crystal lies 9 meV per atom above another structure of this formula, one from OQMD in space group P6_3mc."]}, "run_times": {"this_property": ["r²SCAN+SOC single point with band energies (8 atoms, 60 k-points, with a search for the band edges over many further k-points): 19 s on 16 vCPUs (AMD EPYC)."]}}